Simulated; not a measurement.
{"formula": "Sr3Ir2In3", "space_group": "Cmcm", "property": "optical response and colour of a metal", "method": {"name": "r²SCAN", "program": "dft", "known_error": "In our tests on 21 metals, its reflectance near 633 nm missed the measured one by 4 percentage points in the median, but by 19 to 28 in copper, TiN and AuAl₂, and in an earlier test by 38 in VN."}, "notes": ["The spectrum is that of independent particles, without local fields or spin–orbit coupling. The free electrons' damping isn't calculated, but taken as 0.1 eV. The transitions between bands are smeared by 0.1 eV, and their lifetimes, which would smooth peaks and dips, are left out.", "A reflectance is a flat surface's at normal incidence, and the colour is that of its mirror reflection in daylight. They and ε are means over polarisations. The film is free-standing and has that mean ε, and the sunlight is AM1.5G. The sphere is far smaller than the wavelength, and a value for a range is a mean over photon energy. The dip is the lowest clear local minimum from 390 to 750 nm, and its place is only rough.", "The lowest plasmon is taken as the first energy at which ε₁ rises through zero with an ε₂ under 2, or under 5 if that zero is sharp. The strongest peak of energy loss can lie far higher. Over 8 eV ε₁ often grazes zero, so the plasmon can be many eV wide, and another zero could have counted. Its energy hasn't been tested against measurement."], "values": {"unscreened_plasma_energy_of_free_electrons_eV": 2.78, "least_unscreened_plasma_energy_over_polarisations_eV": 1.44, "polarisation_of_plasmon_and_onset": "along a", "lowest_plasmon_eV": 10.99, "interband_onset_eV": null, "reflectance_percent": {"450 nm": 50, "550 nm": 53, "633 nm": 49, "650 nm": 49}, "permittivity_at_633_nm": {"ε1": -0.79, "ε2": 14}, "dip_in_reflectance": {"wavelength_nm": 650, "reflectance_percent": 49}, "interband_ε2": {"0.5 eV": 61, "0.75 eV": 45, "1 eV": 34, "1.25 eV": 19, "1.5 eV": 14, "2 eV": 14, "3 eV": 9.1, "5 eV": 3.2}, "plasmonic_quality_−ε1/ε2_at_633_nm": 0.06, "colour_CIELAB": {"L*": 77, "a*": -3, "b*": 2, "C*": 4}, "sunlight_absorbed_by_an_opaque_piece_percent": 44, "daylight_through_a_10_nm_film_percent": 31, "width_of_hyperbolic_range_eV": 0.0, "absorption_of_a_small_sphere_in_water_um2_per_um3": {"400 to 700 nm": 22, "700 to 1350 nm": 7.7}, "mean_interband_ε2_from_800_to_2500_nm": 33}, "structure": {"cell": {"a": 4.49, "b": 11.657, "c": 16.677}, "sites": [["Sr", "4c", 0, 0.1445, 0.25], ["Sr", "8f", 0, 0.4378, 0.1063], ["Ir", "8f", 0, 0.2736, 0.6115], ["In", "4c", 0, 0.8455, 0.25], ["In", "8f", 0, 0.1577, 0.0358]], "relaxed_in": "r²SCAN", "starting_structure": "a calculated one from the Alexandria database"}, "ground_state": {"method": "r²SCAN", "program": "dft", "energy_above_hull_meV_per_atom": 46, "magnetic_order": "none"}, "notes_on_the_results": {"notes": ["The free electrons' plasma energy is 2.78 eV (3.4 along a, 1.4 along b and 3.1 along c). The plasmon is given for light polarised along a, where the crystal conducts best. That polarisation's ε₁ first rises through zero at 5.28 eV, but with an ε₂ of 3.0 that is too damped to count as a plasmon. With such a loss a zero counts only if its width is under a fifth of its energy, and this one's width is 3.22 eV. The lowest zero that is sharp, or has little loss, is the plasmon at 10.99 eV.", "Up to 8 eV, the mean ε₂ of the transitions between bands has a local peak of 3.9 at 7.0 eV. For light polarised along a, the ε₂ of the transitions between bands is already over 1 at 0.3 eV, the lowest energy that is looked at, so no onset is given. A clear window, in which it stays under 1 just above the plasmon, is looked for only where the plasmon lies under 5 eV.", "At 633 nm, by axis, ε is −4.9 + 15i along a, 6.0 + 9.5i along b and −3.4 + 18i along c. Depending on the polarisation, it reflects 57% along a, 35% along b and 56% along c, a contrast of 22 points.", "Between 0.5 and 5 eV, a small sphere of it in water absorbs with its most prominent peak at 4.91 eV, where its cross-section for each volume is 103 μm² per μm³ and ε is −1.8 + 3.9i for the polarisation that absorbs most. The sphere's plasmon needs ε₁ near −3.5 and a small ε₂.", "From 1.57 eV to 2.91 eV, ε₁ is negative for one polarisation and positive for another, and that is the widest of several such stretches. But to count as hyperbolic it has to be larger in size than ε₂ in both, and no such range is 0.05 eV wide. Within that stretch it comes nearest at 2.14 eV, where ε is −6.4 + 14i along a, 6.1 + 13i along b and −4.5 + 17i along c."]}, "run_times": {"this_property": ["r²SCAN single point with independent-particle optics (16 atoms, 160 k-points, 40-point k-mesh for the optics, 275 bands, k·p interpolation between the k-points): 2.4 min on 16 vCPUs (Intel Xeon)."]}}